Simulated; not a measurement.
{"defect": "a regular Si atom, as a place where a carrier may trap itself", "place": "2.5 Å into the amorphous SiO₂ from interface 1, the Si face, (0001), of 4H-SiC under nitrided SiO₂", "stack": "nitrided SiO₂ on the polar faces of 4H-SiC", "series": ["regular sites of one stack as traps, in a stack of nitrided SiO₂ on the polar faces of 4H-SiC"], "model": "The clean cell has 283 atoms and is 11.1 × 11.1 Å in the plane. It repeats 15 Å of 4H-SiC and 12 Å of amorphous SiO₂, with no vacuum. In the plane the 4H-SiC has r²SCAN's lattice constant (a = 3.078 Å). The film is one small, fully bonded network of about 2.3 g/cm³, which stands in for the glass. It has five N atoms near interface 1, but its band edges and permittivity are taken as the pure oxide's. Interface 1 has six Si–O and five Si–N bonds to the film, with one C adatom on three Si. Interface 2 has three C–Si and three C–O bonds to the film, with eight threefold N atoms in place of C. The cell is one of 48 networks that were annealed by switching bonds under a model of springs, with three H atoms on chosen sorts of site. The learned potential PET-MAD relaxed the lowest, and r²SCAN chose among eight for a low energy, a clean gap, a small field in the channel and a usual density. The cell was aged until 47 anneals and pushes with PET-MAD proposed nothing that r²SCAN put 0.01 eV lower. r²SCAN then relaxed its atoms and its period. A real interface has many local structures, and this is only one.", "method": "Plane-wave PAW DFT in our DFT code, with waves that fade out about a cutoff of 510 eV and end at 561, the one k-point (¼, ¼, ¼) and 0.01 eV of Gaussian smearing. The meta-GGA r²SCAN and the screened hybrid HSE06 each relaxed all the atoms, at a fixed lattice. The learned potential PET-MAD, which knows no charge, relaxed 40 starts near this site and proposed 10 forms. Rough neutral single points, and then the relaxed states' orbitals, suggested which charges could be stable with the Fermi level between about -1.6 and 4.7 eV on HSE06's scale below. No charge past ±4 was tried, nor past ±2 in a cell that differs from the clean one only by an O atom or an added H. r²SCAN relaxed the likeliest forms, and some that were built by rule, with the charge 0 or −1. In each charge that it held, it also relaxed any new form among the lowest two that another learned potential found from those forms and 32 or more distortions. That search had two rounds, whose starts and forms are counted together, repeats included. The second had more and other distortions, and handed up to twice as many forms to r²SCAN. HSE06 relaxed the lowest of them and further starts, with the charge 0 or −1. Each charge's lowest state was then solved again, in every functional, with a free spin and a search for lower electronic states. A charge counts only if it stays at the defect. Its periodic images are removed by this study's own solution of Komsa and Pasquarello's model, with a Gaussian charge and a fitted dipole between layers of calculated permittivity, lined up at the far atoms. As a check, HSE06 relaxed each state again in a cell of twice the area, without that search. A layer's band edges are calculated apart, in the same functional on a k-mesh, and lined up by the potential at its inner atoms. They are the bulk material's, and lack a thin layer's confinement, though a monolayer's are those of the lone sheet. A crystal's have r²SCAN's shift from spin–orbit coupling, which nothing else has, and a glass's lie in the tails of its bands. No energy has vibrations or temperature.", "known_errors": "Against 10 measured levels of dangling bonds at Si and SiC under SiO₂, HSE06 was 0.58 eV off on average (28% of the gap). That failed our check, as it did no better between like cases than predicting no change. On Si its +1/0 levels were on average 0.31 eV too low (28%), and its 0/−1 levels 0.13 eV too high (12%). On SiC those of a C adatom over a second-layer C, which may not be the measured centre, were 2.01 eV too high (62%). On the hollow site, which was tried afterwards, its +1/0 level was 0.43 eV too low (13%), and its 0/−1 level 0.92 eV too high (28%). Against 46 measured levels of main-group defects in bulk crystals, placed in the middle of such stacks' channels, HSE06 gave a value for 43, and was 0.13 eV off on average (7% of the gap). That missed our marks, but beat predicting no change between like cases. Against 24 measured levels of transition metals placed likewise, HSE06 was 0.18 eV off on average (13% of the gap). That passed our check. Against 9 measured levels in insulators, which are less surely assigned, HSE06 gave a value for 7, and was 0.54 eV off on average (8% of the insulator's calculated gap), mostly too low. That missed our marks, but beat predicting no change between like cases. Against 36 measured valence offsets at insulators, HSE06 was 0.73 eV off on average (36% of their size), mostly too low. That missed our marks, but beat predicting no change between like cases. HSE06's isotropic hyperfine couplings were a median of 22% from 9 measured ones. That missed our marks, but beat predicting no change between like cases. A 4×4 k-mesh moved r²SCAN's formation energies of seven defects by up to 0.03 eV (about 1%) in a stack on Si that is 12 Å wide, and a Si vacancy's by 0.18 eV (about 5%) in one of 11 Å. The search for forms had one round unless the method says two, and it can miss a lower one, above all in a glass. After one round, a harder search put some charge over 0.1 eV lower in r²SCAN in 18 of 70 random defects, by 0.55 eV on average (19% of those formation energies) and up to 1.3. After two, a third round did so in 8 of 50 others, by 0.47 eV on average (23% of those formation energies) and up to 1.0. A state with fewer than two unpaired electrons had our DFT code's light search for lower electronic states, and its standard one lowered none of 180 such states. In 139 defects, VASP's r²SCAN levels on the same structures differed by 0.02 eV on average (0.8% of the first layer's HSE06 gap).", "notes": ["The clean stack has this site as it stands, so the formation energies are only those of charging or reshaping it.", "None of the other charges that were tried gave HSE06 a deep level in that range. This cell can't show a shallow level.", "The defect may have further levels in its own layer's wider gap, since a charge whose orbital lies in the bands of 4H-SiC can't be kept on it here."], "conventions": "Edges, levels and orbitals count from each functional's own valence edge of 4H-SiC, where that layer comes nearest to the defect. A formation energy has the Fermi level there. Atoms keep their numbers in the clean stack. The near atoms' places count from the defect's centre, with z across the layers. Each is at its periodic image nearest that, so a bond may cross the cell's edge. An IAO charge is an atom's charge in our DFT code's intrinsic atomic orbitals.", "the_site_in_the_clean_stack_in_HSE06": {"atoms": [{"atom": "Si211", "bonds_angstrom": ["O 1.632", "O 1.643", "O 1.644", "N 1.749"], "bond_angles_degrees": [98.5, 101.0, 103.8, 110.2, 114.1, 125.0], "iao_charge": 1.72}]}, "band_edges_eV": {"HSE06": {"4H-SiC": {"valence": 0.0, "conduction": 3.13}, "amorphous SiO₂": {"valence": -2.54, "conduction": 4.93}}, "HISS": {"4H-SiC": {"valence": 0.0, "conduction": 3.67}, "amorphous SiO₂": {"valence": -2.91, "conduction": 5.64}}, "TASK": {"4H-SiC": {"valence": 0.0, "conduction": 2.96}, "amorphous SiO₂": {"valence": -2.38, "conduction": 6.12}}, "r²SCAN": {"4H-SiC": {"valence": 0.0, "conduction": 2.6}, "amorphous SiO₂": {"valence": -2.1, "conduction": 4.26}}, "G₀W₀ from HSE06, in the bulk crystal, on HSE06's scale, with no like correction to the defect's levels": {"known_error": "G₀W₀'s edges aren't shown to be better than the hybrids'. It has no vertex terms or vibrations, its gap of Si is 1.41 eV, or 26% over the 1.12 measured at room temperature, and a start from r²SCAN made seven crystals' gaps 6 to 15% narrower.", "4H-SiC": {"valence": -0.68, "conduction": 3.01}}}, "lowest held charges as the Fermi level rises through the gap of 4H-SiC": {"HSE06": ["0"], "HISS": ["0"], "TASK": ["0"], "r²SCAN": ["0"]}, "charge_states": [{"charge": "0", "formation_energy_eV": {"HSE06": 0.0, "HISS": 0.0, "r²SCAN": 0.0}, "in_HSE06": {"net_spin_moment_mu_B": 0, "atoms": [{"atom": "Si211", "bonds_angstrom": {"O278": 1.632, "O234": 1.642, "O282": 1.644, "N189": 1.749}, "bond_angles_degrees": [98.5, 101.0, 103.7, 110.2, 114.1, 125.0], "iao_charge": 1.72, "iao_charge_in_the_clean_stack": 1.72}], "largest_move_of_a_host_atom_angstrom": {"within 5 Å": 0.0, "beyond": 0.01}, "included_correction_for_periodic_images_eV": 0.0, "near_atoms_angstrom": {"Si211": [0.0, 0.0, 0.0], "O278": [-0.58, 1.43, 0.54], "O234": [0.54, -0.6, 1.43], "O282": [-1.34, -0.81, -0.48], "N189": [1.02, 0.54, -1.32], "Si195": [1.52, 2.18, -0.89], "Si210": [-2.71, 0.06, -0.75], "Si205": [-1.23, 2.52, -0.48], "Si218": [0.07, 0.12, 2.85], "O238": [1.97, 2.18, 0.63], "N186": [-2.2, 1.52, -1.51], "H182": [0.11, -2.99, -0.91], "Si171": [0.95, 0.47, -3.09], "O246": [-1.56, -0.06, 2.95], "O231": [0.82, 1.58, 2.9], "N185": [0.12, 3.17, -1.37], "O226": [-3.48, 0.51, 0.57]}}, "change of HSE06's formation energy in a cell of twice the area, eV": 0.0}], "charges_tried_and_not_held": {"HSE06": {"−1": "an electron lay in the stack's own empty states, wholly or in part"}, "r²SCAN": {"−1": "an electron lay in the stack's own empty states, wholly or in part"}}, "run_times": ["r²SCAN relaxation in our DFT code (283 atoms): 42 s on 16 vCPUs (AMD EPYC).", "search of the defect's forms with the learned potential PET-MAD, 2 runs (283 atoms): 209 to 270 s each on 16 vCPUs (Intel Xeon).", "r²SCAN single point with a search for lower states in our DFT code (283 atoms): 96 s on 16 vCPUs (AMD EPYC).", "r²SCAN rough single points on the proposed forms in our DFT code, 2 runs (283 atoms): 34 to 98 s each on 16 vCPUs (AMD EPYC 9755).", "r²SCAN relaxation in our DFT code, 4 runs (283 atoms): 11 to 23 s each on one H100.", "relaxations with a learned potential, and not DFT, 2 runs (283 atoms): 9 to 12 s each on one shared H100.", "r²SCAN single point with a search for lower states in our DFT code (283 atoms): 13 s on one H100.", "HSE06 relaxation in our DFT code (283 atoms): 272 s on 16 vCPUs (AMD EPYC).", "HSE06 single point with a search for lower states in our DFT code, 2 runs (283 atoms): 34 to 37 s each on one H100.", "HSE06 relaxation in our DFT code, 3 runs (283 to 566 atoms): 14 to 47 s each on one H100.", "HISS single point with a search for lower states in our DFT code (283 atoms): 50 s on one H100.", "HISS single point with a search for lower states in our DFT code (283 atoms): 56 s on one H200.", "TASK single point with a search for lower states in our DFT code (283 atoms): 11 s on one H100.", "TASK single point with a search for lower states in our DFT code (283 atoms): 86 s on 16 vCPUs (AMD EPYC).", "HSE06 relaxation in our DFT code (566 atoms): 36 s on one H200."]}